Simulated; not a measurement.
{"formula": "VCoGe", "space_group": "F-43m", "property": "infrared spectrum", "method": {"name": "r²SCAN, from the harmonic vibrations at Γ and the Born charges", "program": "dft", "known_error": "In our tests of r²SCAN on 200 measured infrared and Raman lines of 41 crystals, half of the frequencies were within 1.6% and nine in ten within 7%, soft ones worst, but no intensity was compared with a measurement."}, "notes": ["By symmetry, the optical modes are 2T2, seen in both Raman and infrared spectra.", "Only a few kinds of bond are examined in naming a mode's motion, so it may also stretch others.", "The lines are at their harmonic, transverse frequencies. Stability away from Γ wasn't calculated. Intensities are areas, averaged over directions and for a mole of the formula as it's written. A relative one has the largest as 100. Only the main shares of the kinetic energy are given.", "The remaining notes are on the crystal's structure and ground state.", "In an intermetallic compound, boride, carbide or silicide of a transition metal, the gap in r²SCAN can be too wide as well as too narrow."], "structure": {"cell": {"a": 5.469}, "sites": [["V", "4a", 0, 0, 0], ["Co", "4c", 0.25, 0.25, 0.25], ["Ge", "4b", 0.5, 0.5, 0.5]], "relaxed_in": "r²SCAN", "starting_structure": "a calculated one from the Open Quantum Materials Database"}, "values": {"infrared_active_lines": 2, "strongest_line_cm-1": 300, "its_intensity_km_per_mol": 3099, "total_intensity_km_per_mol": 3247, "highest_polar_longitudinal_frequency_cm-1": 378, "lines": [{"frequency_cm-1": 257, "symmetry": "T2", "relative_intensity": 5, "raman_active": true, "kinetic_energy": "V 50%, Ge 49%"}, {"frequency_cm-1": 300, "symmetry": "T2", "relative_intensity": 100, "raman_active": true, "kinetic_energy": "Co 66%, V 22%", "motion": "stretches Co–Ge"}]}, "ground_state": {"method": "r²SCAN", "program": "dft", "energy_above_hull_meV_per_atom": 0, "magnetic_order": "none"}, "notes_on_the_results": {"notes": ["The Born charges, as means over directions and each element's atoms, are 4.58 for V, −6.24 for Co and 1.66 for Ge. A flat surface's strongest phonon polariton, at which the permittivity is −1, lies at 375 cm⁻¹."]}, "run_times": {"this_property": ["r²SCAN DFPT Γ-point phonons, permittivity and Born charges with their ground state (3 atoms, 7×7×7 k-mesh, further k-points of its own for the field's response): 19 s on 4 vCPUs (Intel Xeon)."]}}